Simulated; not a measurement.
{"series": "Capture at the levels of O_As in zinc-blende GaAs", "what_changes": "the charge", "about": "These values are gathered from the members' own records, and the series may have further members that aren't given here. A pair of members is compared in the methods that have both. The methods disagree on it if two put it in opposite orders, each by more than any stated margin, and it's otherwise too close to tell if one is within that margin. Signs are counted likewise. A percentage is null where the mean size is within the margin. Agreement between methods doesn't show that they're right.", "quantities": [{"quantity": "the level above the valence band, in eV", "methods_and_checks": ["DFT, in supercells of 120 to 224 sites, with the screened hybrid HSE06, r²SCAN with 1/ε∞ of exact exchange (DD-r²SCAN), the middle-range hybrid HISS and plain r²SCAN. Each has its own band edges and its own curves, along the line between the two charges' minima. A small v is a vacancy. HSE06's levels passed their lab check, missing 55 measured ones, mostly in Si, Ge and GaN, by 0.13 eV on average (10% of the gap), while HISS's and r²SCAN's failed it. HSE06's differences within a host missed by 0.14 eV, nearly their own mean size, its only three in oxides were about 0.4 eV too shallow, and no gate oxide or silicon nitride was checked."], "members": [{"member": "(+1/0)", "note": "0 is never the stable charge.", "HSE06": 1.04, "DD-r²SCAN": 0.98, "HISS": 1.25, "r²SCAN": 0.76}, {"member": "(0/-1)", "note": "0 is never the stable charge. Its own record has further notes.", "HSE06": 0.9, "DD-r²SCAN": 0.91, "HISS": 1.15, "r²SCAN": 0.69}], "agreement": {"margin": 0.03, "all methods": {"on_each_member's_sign": {"agree": 2, "disagree": 0}, "on_each_pair's_order": {"disagree": 0}}, "DD-r²SCAN against HSE06": {"on_each_member's_sign": {"agree": 2, "disagree": 0}, "on_each_pair's_order": {"disagree": 0}, "mean_difference": -0.025, "mean_absolute_difference_as_percent_of_the_mean_size": 3.6, "mean_absolute_difference_in_changes_between_members_as_percent_of_their_mean_size": 50.0}, "HISS against HSE06": {"on_each_member's_sign": {"agree": 2, "disagree": 0}, "on_each_pair's_order": {"disagree": 0}, "mean_difference": 0.23, "mean_absolute_difference_as_percent_of_the_mean_size": 23.7, "mean_absolute_difference_in_changes_between_members_as_percent_of_their_mean_size": 28.6}, "r²SCAN against HSE06": {"on_each_member's_sign": {"agree": 2, "disagree": 0}, "on_each_pair's_order": {"disagree": 0}, "mean_difference": -0.245, "mean_absolute_difference_as_percent_of_the_mean_size": 25.3, "mean_absolute_difference_in_changes_between_members_as_percent_of_their_mean_size": 50.0}}}, {"quantity": "the mean of the two charges' relaxation energies, in eV", "methods_and_checks": ["DFT, in supercells of 120 to 224 sites, with the screened hybrid HSE06, r²SCAN with 1/ε∞ of exact exchange (DD-r²SCAN), the middle-range hybrid HISS and plain r²SCAN. Each has its own band edges and its own curves, along the line between the two charges' minima. A small v is a vacancy. These missed their lab check: 20 in HSE06, mostly in GaN, were too large by 0.17 eV on average (53% of their mean), as an offset and not a factor, though changes within a host were good to 28%."], "members": [{"member": "(+1/0)", "note": "0 is never the stable charge."}, {"member": "(0/-1)", "note": "0 is never the stable charge. Its own record has further notes. HSE06's, DD-r²SCAN's, HISS's and r²SCAN's rest on an extended curve."}]}, {"quantity": "the classical barrier to capturing an electron, in eV, where the level is in the gap and the curves give one under 2.5", "methods_and_checks": ["DFT, in supercells of 120 to 224 sites, with the screened hybrid HSE06, r²SCAN with 1/ε∞ of exact exchange (DD-r²SCAN), the middle-range hybrid HISS and plain r²SCAN. Each has its own band edges and its own curves, along the line between the two charges' minima. A small v is a vacancy. These missed their lab check: half of 16 in HSE06 were 0.12 to 2.3 eV where the measured activation energy is under 0.09, so a high one doesn't show that the real capture is slow."], "members": [{"member": "(+1/0)", "note": "0 is never the stable charge.", "HSE06": 0.0, "DD-r²SCAN": 0.01, "HISS": 0.05, "r²SCAN": 0.01}, {"member": "(0/-1)", "note": "0 is never the stable charge. Its own record has further notes.", "HSE06": 0.03, "DD-r²SCAN": 0.05, "HISS": 0.0}]}, {"quantity": "the classical barrier to capturing a hole, in eV, where the level is in the gap and the curves give one under 2.5", "methods_and_checks": ["DFT, in supercells of 120 to 224 sites, with the screened hybrid HSE06, r²SCAN with 1/ε∞ of exact exchange (DD-r²SCAN), the middle-range hybrid HISS and plain r²SCAN. Each has its own band edges and its own curves, along the line between the two charges' minima. A small v is a vacancy. These missed their lab check: half of 16 in HSE06 were 0.12 to 2.3 eV where the measured activation energy is under 0.09, so a high one doesn't show that the real capture is slow."], "members": [{"member": "(+1/0)", "note": "0 is never the stable charge. DD-r²SCAN's and r²SCAN's rest on an extended curve."}, {"member": "(0/-1)", "note": "0 is never the stable charge. Its own record has further notes. HSE06's, DD-r²SCAN's, HISS's and r²SCAN's rest on an extended curve.", "HSE06": 0.0, "DD-r²SCAN": 0.0, "HISS": 0.0, "r²SCAN": 0.02}]}]}